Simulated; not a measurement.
{"formula": "Ca3SnTe4", "space_group": "P4/mmm", "property": "Seebeck coefficient against doping and temperature", "of": {"carriers": "electrons"}, "method": {"name": "Boltzmann equation at a constant relaxation time, on r²SCAN's bands with spin–orbit coupling and without rVV10", "program": "The DFT code and BoltzTraP2 26.3.1", "known_error": "In our tests on 18 doped crystals with gaps under 1 eV in r²SCAN, it missed 76 measured coefficients by 24 μV/K in the median, and nine in ten by under 100. Our checks add no k-points between the lines that a note describes, so a value can occasionally be off by several times what they show, above all where many bands cross near an edge, as in a supercell."}, "notes": ["Each mass is that of one parabolic band with as many electrons and the same conductivity or Seebeck coefficient. Those are of the electrons alone, and count the undoped crystal's own among them.", "While one sign of carrier conducts, the coefficient depends on how the relaxation time changes with energy, and not on its length. The second set of values has scattering in proportion to the density of states, which in doped crystals missed measurements by more, nearly always falling short, and sometimes had the wrong sign.", "Doping only moves the Fermi level in the static crystal's bands, which is crude at 10²¹ per cm³. Phonon drag and polarons are left out, and whether the crystal can be so doped or so heated isn't calculated.", "The remaining notes are on the crystal's structure and ground state.", "Without spin–orbit coupling, a narrow gap in r²SCAN+rVV10 of a compound of Sb, Te, Hg or Tl can be too wide as well as too narrow.", "With spin–orbit coupling a gap in r²SCAN+rVV10 is usually too narrow, so it needn't be nearer the real one than the gap without."], "caution": "Some of these results are doubtful; see the notes after them.", "values": {"net_doping_per_cm3": [1e+18, 1e+19, 1e+20, 1e+21], "seebeck_coefficient_microvolt_per_K": {"300 K": [-388, -199, -76, -27], "600 K": [-498, -308, -155, -51], "900 K": [-276, -380, -212, -74]}, "seebeck_coefficient_with_scattering_by_density_of_states_microvolt_per_K": {"300 K": [-330, -147, -17, -13], "600 K": [-420, -230, -73, -26], "900 K": [-95, -284, -125, -35]}, "seebeck_coefficient_by_axis_microvolt_per_K": {"a": {"300 K": [-388, -199, -76, -27], "600 K": [-498, -308, -155, -51], "900 K": [-276, -380, -212, -73]}, "c": {"300 K": [-333, -145, -48, null], "600 K": [-434, -242, -96, null], "900 K": [-487, -344, -203, null]}}, "conductivity_over_relaxation_time_1e18_per_ohm_m_s": {"300 K": [0.21, 2.0, 14, 120], "600 K": [0.17, 1.6, 14, 120], "900 K": [0.25, 1.4, 13, 120]}, "conductivity_over_relaxation_time_by_axis_1e18_per_ohm_m_s": {"a": {"300 K": [0.31, 2.9, 21, 190], "600 K": [0.25, 2.4, 21, 180], "900 K": [0.38, 2.2, 20, 170]}, "c": {"300 K": [0.0044, 0.035, 0.13, null], "600 K": [0.0022, 0.02, 0.11, null], "900 K": [0.0019, 0.014, 0.1, null]}}, "undoped_seebeck_coefficient_microvolt_per_K": {"300 K": 156, "600 K": 92, "900 K": 36}, "undoped_seebeck_coefficient_with_scattering_by_density_of_states_microvolt_per_K": {"300 K": 122, "600 K": 208, "900 K": 186}, "undoped_seebeck_coefficient_by_axis_microvolt_per_K": {"a": {"300 K": 160, "600 K": 93, "900 K": 37}, "c": {"300 K": -1124, "600 K": -621, "900 K": -474}}, "undoped_conductivity_over_relaxation_time_1e18_per_ohm_m_s": {"300 K": 9.4e-06, "600 K": 0.015, "900 K": 0.22}, "undoped_conductivity_over_relaxation_time_by_axis_1e18_per_ohm_m_s": {"a": {"300 K": 1.4e-05, "600 K": 0.023, "900 K": 0.33}, "c": {"300 K": 9.5e-08, "600 K": 9.1e-05, "900 K": 0.001}}, "undoped_carriers_of_each_sign_per_cm3": {"300 K": 20000000000000.0, "600 K": 3.8e+16, "900 K": 6.6e+17}, "fermi_level_above_the_conduction_band_bottom_eV": {"300 K": [-0.05, 0.02, 0.14, 0.45], "600 K": [-0.17, -0.05, 0.11, 0.45], "900 K": [-0.29, -0.13, 0.07, 0.43]}, "conductivity_mass_in_electron_masses": {"300 K": [0.14, 0.14, 0.2, 0.23], "600 K": [0.17, 0.18, 0.21, 0.23], "900 K": [0.2, 0.2, 0.21, 0.24]}, "seebeck_mass_in_electron_masses": {"300 K": [0.44, 0.44, 0.57, 0.89], "600 K": [0.53, 0.54, 0.69, 0.86], "900 K": [0.66, 0.67, 0.76, 0.85]}, "highest_power_factor_over_relaxation_time_1e10_W_per_m_K2_s": {"300 K": 15, "600 K": 46, "900 K": 81}, "doping_at_that_power_factor_per_cm3": {"300 K": 3e+20, "600 K": 4e+20, "900 K": 4e+20}, "seebeck_coefficient_at_that_power_factor_microvolt_per_K": {"300 K": -59, "600 K": -97, "900 K": -126}, "with_a_coefficient_of_at_least_100_microvolt_per_K": {"highest_power_factor_over_relaxation_time_1e10_W_per_m_K2_s": {"300 K": 8.2, "600 K": 46}, "doping_at_that_power_factor_per_cm3": {"300 K": 2e+19, "600 K": 4e+20}, "seebeck_coefficient_at_that_power_factor_microvolt_per_K": {"300 K": -154, "600 K": -101}}, "gap_of_these_bands_eV": 0.67}, "structure": {"cell": {"a": 4.486, "c": 12.738}, "sites": [["Ca", "1a", 0, 0, 0], ["Ca", "2h", 0.5, 0.5, 0.2498], ["Sn", "1b", 0, 0, 0.5], ["Te", "1c", 0.5, 0.5, 0], ["Te", "1d", 0.5, 0.5, 0.5], ["Te", "2g", 0, 0, 0.2499]], "relaxed_in": "r²SCAN+rVV10", "starting_structure": "a calculated one, made by putting other elements into a structure from the Materials Project or the Crystallography Open Database and relaxing it with the learned potential PET-OMat"}, "ground_state": {"method": "r²SCAN+rVV10", "program": "dft", "energy_above_hull_meV_per_atom": 12, "magnetic_order": "none"}, "notes_on_the_results": {"notes": ["The undoped crystal's own electrons and holes change the coefficient by 10 μV/K or more up to 10¹⁸ per cm³ at 900 K, and the second set's often at heavier doping and lower temperature too. Those values hang on the gap, and on giving electrons and holes the same relaxation time. r²SCAN usually makes a gap too narrow. HSE06 gives these bands a gap of 0.86 eV.", "The bands have a gap of 0.67 eV, against a gap of 0.81 eV without spin–orbit coupling.", "The sums count the calculated bands' states within 1.2 eV of the band edges, with BoltzTraP2's limit on the Fermi function's argument (fd._FD_XMAX) set to 60. For the second set, our script finds the mean squared velocity at each energy in bins of 0.005 meV, on up to eight randomly shifted k-meshes.", "BoltzTraP2 interpolated the bands from 559 k-points that symmetry leaves distinct, and misses further points near the edges by about 8 meV. The crystal's lattice planes lie up to 12.7 Å apart, so each k-point near a band edge was put on a line of 16 across the zone, at right angles to those planes. As a check, the sums were repeated with lines of half as many, and with a Fourier series that is smoother from one line to the next, each time with other random shifts. That changes the given tables of Seebeck coefficients and conductivities by 4% or less, with a coefficient's size taken as at least 86 μV/K and at most 500. Any that it changes by over 5%, or doesn't give, is null, as is an axis's coefficient wherever its conductivity is. So is any mass or power factor that rests on one, or itself changes by over 10%, or whose best doping isn't settled.", "The undoped values hang on the gap, and the coefficient above all on the assumption that electrons and holes have the same relaxation time. At 300 and 600 K they hold only for a perfect crystal, since a real one's defects can outnumber so few carriers.", "The values without an axis are for grains of all orientations side by side. It can conduct under 5% as well along c as it does at best, so the coefficient there is of little use, and a few carriers of the other sign can set it.", "The highest power factor is sought among the dopings of 10¹⁷ to 10²¹ per cm³ that give the coefficient the carriers' own sign, and leave the Fermi level within 0.5 eV of the gap. At 300 and 600 K its coefficient is under 100 μV/K in size, so the carriers' own conduction of heat would leave a poor thermoelectric."]}, "run_times": {"this_property": ["r²SCAN single point, 2 runs (8 atoms): 7 s (32 k-points) and 12 s (144 k-points) on 4 vCPUs (AMD EPYC).", "r²SCAN single point with band energies, 2 runs (8 atoms, 100 k-points): 11 s (bands at 4 k-points) and 20 s (bands at 69 k-points) on 4 vCPUs (AMD EPYC).", "r²SCAN+SOC single point with band energies, 4 runs (8 atoms, 100 k-points): from 13 s (bands at 26 k-points) to 41 s (bands at 150 k-points) on 16 vCPUs (AMD EPYC), summing to 1.8 min.", "r²SCAN+SOC single point with band energies, 2 runs (8 atoms, 100 k-points): 4.5 min (bands at 137 k-points) and 5.6 min (bands at 138 k-points) on 4 vCPUs (Intel Xeon).", "BoltzTraP2, band interpolation and Boltzmann transport, 3 runs (8 atoms, 5 bands): from 9 s (409 irreducible k-points) to 13 s (559 irreducible k-points) on 4 vCPUs (AMD EPYC), summing to 33 s.", "Together these used 75 vCPU-minutes."]}}